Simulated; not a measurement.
{"property": "capture of carriers at a defect's level", "host": "hexagonal La₂O₃", "formula": "La2O3", "space_group": "P-3m1", "defect": "a vacancy of O", "symbol": "v_O", "level": "(+2/+1)", "lies_on": "site 1 of O's 2 kinds (6 La at a mean 2.73 Å in the crystal)", "method": "Every value is calculated by DFT, and not measured, in our plane-wave PAW DFT code. Each is under its method's name: the screened hybrid HSE06; DD-r²SCAN, which is r²SCAN with a share of 1/ε∞ = 0.225 of unscreened exact exchange; the middle-range hybrid HISS; or plain r²SCAN, whose gap is too narrow. The cell has 120 sites, on r²SCAN's lattice, with one mean-value k-point and smooth cutoffs centred on 510 eV (HSE06 and HISS) and 540 eV (DD-r²SCAN and r²SCAN). Each charge's start came from a search of many sites, shapes and spins in r²SCAN and HSE06, on an earlier build. HSE06 relaxed those starts. To find two states that a downhill path joins, one charge's structure is then given the other charge and relaxed. Each method relaxed both states at those spins, and followed each along the line through the minima, with closed shells kept unpolarised. Lower electronic states were searched for at both minima's structures, and not at the other points. The points take a looser SCF tolerance than the default, which moved a test's energy by under 0.2 meV. Where the carrier leaves its orbital on the defect, the difference of the two curves is extended as a straight line. Levels have Kumagai and Oba's correction (Phys. Rev. B 89, 195205), and count from that method's own band edges. The ions beyond the cell are added, as a second vibration that a point charge displaces, to the relaxation energies, Huang–Rhys factors, light, barriers and cross-sections. Cross-sections follow Alkauskas, Yan and Van de Walle (Phys. Rev. B 90, 075202), on each method's anharmonic curves. All take HSE06's electron–phonon coupling with the bands within 26 meV of the edge, uncorrected for the cell's charge, and a point charge's Sommerfeld factor at HSE06's harmonic mean mass. That analysis is by our own code. There is no spin–orbit coupling, dispersion term, vibrational entropy or narrowing of the gap by vibrations.", "lab_check": {"result": "This kind missed most of the marks that were set before it was compared with measurements. Only its levels passed. The figures are HSE06's, mostly for Si, Ge and GaN, and no gate oxide or silicon nitride was checked.", "levels": "Passed in HSE06 and DD-r²SCAN, and missed in the other two. 55 of 57 were found, and missed by 0.13 eV on average (10% of the gap), and by up to 0.67. DD-r²SCAN's missed by 0.13, HISS's by 0.18 and r²SCAN's by 0.28. Differences within a host missed by 0.14 eV, which is 90% of their mean size, though those over 0.2 eV had the right sign in 93% of pairs. The only three in oxides (Ga₂O₃ and ZnO) were all about 0.4 eV too shallow (34 to 71% of their depth). HSE06's gaps of GaN and AlN are 8% too narrow, and the other hybrids' 5 to 16% too wide. Oxides' gaps may be further off.", "relaxation_energies": "Missed. 20 were too large by 0.17 eV on average (53% of the measured mean), as an offset and not a factor, and the other hybrids' were larger still. In GaN about 0.07 eV of that comes from how the measured ones are defined. Changes within a host were good to 28%, and those over 0.1 eV had the right sign in 96% of pairs. Ten phonon energies were 37% too low, largely as they leave out the ions beyond the cell.", "light": "Missed. All 16 energies were too low, by 0.45 eV on average (17%; DD-r²SCAN's missed by 12% and HISS's by 11%) and by up to 1.3 in ZnO, though changes over 0.2 eV within a host all had the right sign. Ten widths in GaN were within 11% on average, but their order was unreliable.", "cross_sections": "Missed badly. 30 of 44 got a value. The 16 that release under three times their relaxation energy were off by a median factor of 10, and by up to 10⁵. The other 14 were off by a median factor of about 6,000, and by up to 10¹⁰ or more, nearly all too low, as were all 7 at attractive centres.", "barriers": "Missed. The cross-sections' own had a value for only 11, which missed by 0.02 eV on average, or as much as their size. Of the 16 classical barriers on the curves, 8 were under 0.1 eV, and the rest were 0.12 to 2.3 eV. So a high barrier or a small cross-section here doesn't show that the real capture is slow."}, "known_error": "A random sample, of 69 levels of 25 defects, was repeated in HSE06 in a cell about twice as large, at one k-point. In gaps over 2 eV the levels moved by 0.3% of the gap on average, the relaxation energies by 1.5% of their mean and the barriers by 5% of theirs. In narrower gaps those were 1.3%, 7% and 27%, the last mostly in a few cases. Cross-sections typically moved under twofold, but at worst by over 10⁵ (in Ge). By the later, fuller set of those repeats, about one in nine distances between the minima, and one in seven Huang–Rhys factors, moved by 10% or more. Searching 26 crossings in all coordinates changed their barriers by about 20% of their mean, and lowered 5 by over 0.1 eV. In a small cell, VASP's HSE06 repeated 172 sums of the two relaxation energies to 0.3% of their mean in the wider gaps, and to 0.5% in the narrower. In one more it ended in another electronic state, and was 55% higher. A barrier that rests on an extended curve is rough. Searching 61 defects again, with three times the random moves, found a lower state at 7 of their 183 stable charges (4%).", "definitions": "Q is the mass-weighted distance along the straight line from the higher charge's minimum (x = 0) to the lower's (x = 1). A charge's relaxation energy is its energy at the other's structure above its own minimum. Its phonon energy is from the cell's curvature along Q about that minimum, and its Huang–Rhys factor counts the phonons in its relaxation. A barrier on the curves is the least classical energy at which the two states meet, with the carrier at its band's edge. Tunnelling or a crossing off the line can make a real activation energy far lower, and a repulsive centre's field adds to it. Marcus's is (released − λ)²/4λ, for the mean relaxation energy λ, where the two are within twofold. A capture is inverted if it releases more than the final charge's relaxation energy. Light's energies are vertical ones, between the level and that band's edge. They're given where they lie in the gap and both charges keep the carrier on the defect, and don't show that it glows. A width is at half height, for a Gaussian. It takes one vibration along the line for all those in the cell, and so is narrower than they would give wherever soft and stiff ones both take part. A cross-section is for direct capture by many phonons alone, into one final structure, and is the coefficient over √(3kT/m), with the density-of-states mass. It leaves out capture through excited or hydrogen-like states, other vibrations, Auger capture and light, so a real one can be far larger. The carrier is taken to be in its band, though many oxides trap holes by themselves. A host's atom between the sites, with an empty site beside it, has sometimes just swung aside by about 1 Å, with its bonds whole. A small v is a vacancy.", "notes_with_values_in_HSE06_unless_they_name_another_method": ["In this host HSE06 traps a hole with no defect, about 0.29 eV from its band's edge. So a defect binds one only by as much as its level is deeper than that.", "Some of these results are doubtful; see the notes after them."], "band_gap_eV": {"HSE06": 5.24, "DD-r²SCAN": 6.03, "HISS": 5.89, "r²SCAN": 4.23}, "level_above_valence_band_eV": {"HSE06": 3.07, "DD-r²SCAN": 3.47, "HISS": 3.59, "r²SCAN": 2.38}, "distance_between_the_minima_u½Å": {"HSE06": 4.05, "DD-r²SCAN": 4.05, "HISS": 3.9, "r²SCAN": 3.84}, "longest_move_of_an_atom_Å": {"HSE06": 0.23, "DD-r²SCAN": 0.23, "HISS": 0.21, "r²SCAN": 0.21}, "part_of_each_relaxation_energy_from_ions_beyond_the_cell_eV": 0.31, "states": [{"charge": 2, "net_spin_μB": 0, "structure_in_HSE06": "A 6-fold site of O is empty.", "relaxation_energy_eV": {"HSE06": 0.85, "DD-r²SCAN": 0.88, "HISS": 0.9, "r²SCAN": 0.8}, "phonon_energy_meV": {"HSE06": 16, "DD-r²SCAN": 16, "HISS": 18, "r²SCAN": 16}, "Huang_Rhys_factor": {"HSE06": 39.0, "DD-r²SCAN": 40.0, "HISS": 39.0, "r²SCAN": 35.0}}, {"charge": 1, "net_spin_μB": 1, "structure_in_HSE06": "A 6-fold site of O is empty.", "relaxation_energy_eV": {"HSE06": 1.02, "DD-r²SCAN": 1.06, "HISS": 1.07, "r²SCAN": 0.94}, "phonon_energy_meV": {"HSE06": 20, "DD-r²SCAN": 20, "HISS": 21, "r²SCAN": 20}, "Huang_Rhys_factor": {"HSE06": 40.0, "DD-r²SCAN": 41.0, "HISS": 40.0, "r²SCAN": 37.0}}], "electron_capture": {"reaction": "v_O(+2) + e⁻ → v_O(+1)", "centre": "attractive", "energy_released_eV": {"HSE06": 2.17, "DD-r²SCAN": 2.56, "HISS": 2.3, "r²SCAN": 1.84}, "barrier_rests_on_an_extended_curve_in": "HSE06, DD-r²SCAN and HISS", "Marcus's_barrier_eV": {"HSE06": 0.41, "DD-r²SCAN": 0.65, "HISS": 0.44, "r²SCAN": 0.27}, "emitted_light_eV": {"HSE06": 1.15, "DD-r²SCAN": 1.5, "HISS": 1.24, "r²SCAN": 0.91}, "its_width_at_0_K_eV": {"HSE06": 0.44, "DD-r²SCAN": 0.44, "HISS": 0.45, "r²SCAN": 0.42}, "absorbed_light_that_frees_the_carrier_eV": {"HSE06": 3.02, "DD-r²SCAN": 3.44, "HISS": 3.21, "r²SCAN": 2.64}, "doubts_on_the_cross_section": "With the coupling at v_O(+2) instead, HSE06 gives 2.2e-19 cm². An attractive centre often captures much faster through its hydrogen-like states.", "direct_multiphonon_cross_section_at_300_K_cm²": {"HSE06": 4.9e-18, "DD-r²SCAN": 4.7e-20, "HISS": 1.8e-18, "r²SCAN": 4.4e-17}, "its_range_among_the_hybrids_in_decades": 2.0, "in_HSE06": {"coupling_eV_per_u½Å": 0.004, "coupling_taken_at": "v_O(+1)", "Sommerfeld_factor_at_300_K": 13.0, "coefficient_at_300_K_cm³_per_s": 5.7e-11, "cross_section_cm²": {"150 K": 4.1e-19, "450 K": 2.4e-17}, "its_activation_energy_near_300_K_eV": 0.11}}, "hole_capture": {"reaction": "v_O(+1) + h⁺ → v_O(+2)", "centre": "repulsive", "energy_released_eV": {"HSE06": 3.07, "DD-r²SCAN": 3.47, "HISS": 3.59, "r²SCAN": 2.38}, "barrier_on_the_curves_eV": {"DD-r²SCAN": "over 2.5", "HISS": "over 2.5"}, "Marcus's_barrier_eV": {"HSE06": 1.22, "DD-r²SCAN": 1.62, "HISS": 1.72, "r²SCAN": 0.66}, "emitted_light_eV": {"HSE06": 2.22, "DD-r²SCAN": 2.59, "HISS": 2.68, "r²SCAN": 1.58}, "its_width_at_0_K_eV": {"HSE06": 0.39, "DD-r²SCAN": 0.4, "HISS": 0.4, "r²SCAN": 0.39}, "absorbed_light_that_frees_the_carrier_eV": {"HSE06": 4.09, "DD-r²SCAN": 4.53, "HISS": 4.65, "r²SCAN": 3.32}, "doubts_on_the_cross_section": "In HSE06 the capture releases over three times its relaxation energy, where one vibration gives far too little, and other routes usually take over. The coupling along the line is very weak, as it is where symmetry forbids it, so other vibrations, or a band just past the edge, may carry the capture.", "direct_multiphonon_cross_section_at_300_K_cm²": {"HSE06": "under 1e-24", "DD-r²SCAN": "under 1e-24", "HISS": "under 1e-24", "r²SCAN": "under 1e-24"}, "in_HSE06": {"coupling_eV_per_u½Å": 0.0, "coupling_taken_at": "v_O(+2)", "Sommerfeld_factor_at_300_K": 0.02}}, "agreement_between_methods": {"the_level_lies": {"in the gap's upper half": "HSE06, DD-r²SCAN, HISS and r²SCAN"}, "the_lower_barrier_on_the_curves_is": {"the electron's": "HSE06, DD-r²SCAN, HISS and r²SCAN"}, "the_electron's_capture_is": {"inverted": "HSE06, DD-r²SCAN, HISS and r²SCAN"}, "the_hole's_capture_is": {"inverted": "HSE06, DD-r²SCAN, HISS and r²SCAN"}, "range_of_λ_among_the_hybrids_as_percent_of_its_mean": 5}, "atoms_in_HSE06": {"orbital_that_takes_the_carrier": "By Löwdin's projections at x = 0.5 and one k-point, which can make like atoms differ, it has 14% on La1 (mostly d), 14% on La2 (mostly d), 14% on La3 (mostly d), 14% on La5 (mostly d), 14% on La6 (mostly d) and 14% on La4 (mostly d), and 2% on the half of the atoms that is furthest from the defect.", "bonds_and_near_distances_that_change_most_Å_from_+2_to_+1": ["La11–O1 2.682 → 2.480", "La12–O2 2.682 → 2.480", "La9–O4 2.642 → 2.478", "La10–O3 2.642 → 2.479", "La7–O6 2.642 → 2.478", "O5–La8 2.642 → 2.479", "La5–La6 4.238 → 4.107", "La4–La3 4.238 → 4.107", "La2–La6 4.227 → 4.110"], "shortest_distances_between_a_vacancy's_neighbours_Å": ["La–La 3.90 → 3.92 (3.78 in the perfect crystal)", "La–La 3.90 → 3.92 (3.78 in the perfect crystal)", "La–La 3.90 → 3.92 (3.78 in the perfect crystal)", "La–La 3.90 → 3.92 (3.78 in the perfect crystal)", "La–La 3.91 → 3.92 (3.78 in the perfect crystal)", "La–La 3.91 → 3.92 (3.78 in the perfect crystal)"], "columns": "atom | place at x = 0, in Å from the defect's middle | move to x = 1, in Å | moments at x = 0 and 1, in μB | Bader charges likewise", "nearest_atoms": ["La1 | 0.00 -2.43 -1.52 | 0.00 0.05 -0.04 | 0.00 0.14 | 2.10 2.05", "La2 | 0.00 2.43 1.52 | 0.00 -0.05 0.04 | 0.00 0.14 | 2.10 2.05", "O1 | 0.00 2.16 -1.91 | 0.00 0.06 -0.22 | 0.00 0.01 | -1.41 -1.41", "O2 | 0.00 -2.16 1.91 | 0.00 -0.06 0.22 | 0.00 0.01 | -1.41 -1.41", "La3 | 2.12 1.23 -1.52 | -0.07 -0.04 -0.04 | 0.00 0.14 | 2.10 2.05", "La4 | -2.12 1.23 -1.52 | 0.07 -0.04 -0.04 | 0.00 0.14 | 2.10 2.05", "La5 | -2.12 -1.23 1.52 | 0.07 0.04 0.04 | 0.00 0.14 | 2.10 2.05", "La6 | 2.12 -1.23 1.52 | -0.07 0.04 0.04 | 0.00 0.14 | 2.10 2.05", "O3 | -1.86 1.06 1.93 | -0.05 0.04 0.19 | 0.00 0.01 | -1.41 -1.41", "O4 | 1.86 1.06 1.93 | 0.05 0.04 0.19 | 0.00 0.01 | -1.41 -1.41", "O5 | -1.86 -1.06 -1.93 | -0.05 -0.04 -0.19 | 0.00 0.01 | -1.41 -1.41", "O6 | 1.86 -1.06 -1.93 | 0.05 -0.04 -0.19 | 0.00 0.01 | -1.41 -1.41", "La7 | 1.94 -1.09 -4.57 | 0.02 -0.03 -0.03 | 0.00 0.00 | 2.15 2.14", "La8 | -1.94 -1.09 -4.57 | -0.02 -0.03 -0.03 | 0.00 0.00 | 2.15 2.14", "La9 | 1.94 1.09 4.57 | 0.02 0.03 0.03 | 0.00 0.00 | 2.15 2.14", "La10 | -1.94 1.09 4.57 | -0.02 0.03 0.03 | 0.00 0.00 | 2.15 2.14", "La11 | 0.00 2.27 -4.58 | 0.00 0.00 -0.02 | 0.00 0.00 | 2.15 2.14", "La12 | 0.00 -2.27 4.58 | 0.00 0.00 0.02 | 0.00 0.00 | 2.15 2.14"], "Bader_electrons_on_no_atom_in_the_whole_cell": [0.0, 0.31]}, "curves_in_HSE06": {"columns": "x | Q in u½Å | the cell's energy in eV above its own minimum, of v_O(+2) | of v_O(+1). Brackets mark a point that the curve leaves out, as one charge's electrons are changing their state there or before it, and a dash one that wasn't obtained.", "points": ["-2.28 | -9.24 | 2.619 | –", "-1.69 | -6.84 | 1.409 | –", "-1.11 | -4.48 | 0.600 | (2.494)", "-0.52 | -2.12 | 0.135 | 1.556", "0.00 | 0.00 | 0.000 | 0.711", "0.25 | 1.01 | 0.032 | 0.411", "0.50 | 2.02 | 0.130 | 0.187", "0.75 | 3.04 | 0.298 | 0.048", "1.00 | 4.05 | 0.542 | 0.000", "1.43 | 5.79 | 1.159 | 0.154", "1.84 | 7.45 | 2.023 | 0.621", "2.24 | 9.06 | 3.167 | 1.425", "2.63 | 10.64 | 4.670 | 2.631"]}, "host_crystal": {"primitive_cell_Å": ["3.9352 0.0000 0.0000", "-1.9676 3.4080 0.0000", "0.0000 0.0000 6.1270"], "supercell_matrix": [[2, 4, 0], [2, -2, 0], [-1, -2, -2]], "nearest_image_Å": 13.6, "means_over_directions_in_r²SCAN": {"optical_permittivity": 4.45, "static_permittivity": 26.2, "mean_longitudinal_optical_phonon_meV": 64}, "masses_of_one_band_and_valley_in_HSE06": {"electron": {"density_of_states": 1.0, "harmonic_mean": 1.0}, "hole": {"density_of_states": 2.3, "harmonic_mean": 1.9}}}, "notes_on_the_results": {"notes_with_values_in_HSE06_unless_they_name_another_method": ["This v_O(+2) lies 0.60 eV above the lowest that was found at that charge, which lies on site 2 of O's 2 kinds (4 La at a mean 2.39 Å in the crystal). The level between the two charges' lowest states, which needs a change of site, is at 3.67 eV from the valence band's edge."]}, "run_times": ["HSE06 relaxation and search for lower electronic states in our DFT code, 4 runs (119 atoms): 18 to 25 s each on one H200.", "HSE06 in our DFT code: both charges' relaxations, the points of both curves, and the searches for lower electronic states (119 atoms): 148 s on one H200.", "HSE06 relaxation of the perfect supercell, and band edges in the primitive cell, in our DFT code (120 atoms): 19 s on one H200.", "HSE06 electron–phonon couplings with the band edges in our DFT code (119 atoms): 148 s on one H200.", "DD-r²SCAN in our DFT code: both charges' relaxations, the points of both curves, and the searches for lower electronic states (119 atoms): 189 s on one H200.", "DD-r²SCAN relaxation of the perfect supercell, and band edges in the primitive cell, in our DFT code (120 atoms): 19 s on one H200.", "HISS in our DFT code: both charges' relaxations, the points of both curves, and the searches for lower electronic states (119 atoms): 184 s on one H200.", "HISS relaxation of the perfect supercell, and band edges in the primitive cell, in our DFT code (120 atoms): 31 s on one H200.", "r²SCAN in our DFT code: both charges' relaxations, the points of both curves, and the searches for lower electronic states (119 atoms): 615 s on 32 vCPUs (AMD EPYC).", "r²SCAN relaxation of the perfect supercell, and band edges in the primitive cell, in our DFT code (120 atoms): 18 s on 32 vCPUs (AMD EPYC)."]}